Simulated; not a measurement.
{"formula": "KScNpCl6", "space_group": "C2/c", "property": "Mössbauer parameters", "of": {"nucleus": "237Np"}, "method": {"name": "r²SCAN", "program": "dft", "known_error": "In our tests its isomer shifts missed 6 measured ones by 6 mm/s on average, of a range of 92."}, "notes": ["The parameters are for atoms at rest. They are calculated with harder PAW data than usual. Velocities are for the γ ray of 59.54 keV. They are calculated without the U, on the structure and in the magnetic order that r²SCAN+U gave. The coupling is eQVzz, for the ground level's tabulated quadrupole moment Q of +3886 mb (Stone, IAEA, INDC(NDS)-0833, 2021).", "The isomer shift is against NpAl₂, from the density at the nucleus by a straight line that is fitted to the measured shifts of 6 sites. So few sites, of which only one is in a metal, make the known error itself unsure. The one of Np(VI) was missed by 16 mm/s when it was left out of the fit. We haven't compared this nucleus's calculated couplings with measured ones.", "Spin–orbit coupling is left out, which can move the gradients at and beside Np. In our tests it moved some heavy elements' by next to nothing, and Bi's in Bi₂Se₃ by over half.", "The gradients are those of the magnetic state, whose order, uneven filling of the orbitals or slight distortion can give a site a gradient or an asymmetry that the structure's symmetry forbids.", "The remaining notes are on the crystal's structure and ground state.", "The ground state's moments on neptunium are the spins alone, without the orbital moments that spin–orbit coupling brings. The real moments on neptunium, and their order, may be quite different, or they may vanish.", "r²SCAN+U can choose the wrong magnetic order, or give one to a crystal that really has none."], "caution": "The crystal's structure or ground state is in some doubt; see the notes after the results.", "values": {"sites": {"Np": {"isomer_shift_mm_per_s": 35, "quadrupole_coupling_mm_per_s": null}}}, "structure": {"cell": {"a": 7.019, "b": 11.507, "c": 13.951, "beta": 91.16}, "sites": [["K", "4a", 0, 0, 0], ["Sc", "4e", 0, 0.3437, 0.25], ["Np", "4e", 0, 0.6547, 0.25], ["Cl", "8f", 0.1447, 0.4872, 0.1316], ["Cl", "8f", 0.1629, 0.1822, 0.1459], ["Cl", "8f", 0.1993, 0.1748, 0.6442]], "relaxed_in": "r²SCAN+U (U = 1 eV on Np)", "starting_structure": "a calculated one from the Alexandria database"}, "ground_state": {"method": "r²SCAN+U", "program": "dft", "energy_above_hull_meV_per_atom": 51, "magnetic_order": "ferromagnetic", "kind_of_order_is_decided_in_this_method": false}, "notes_on_the_results": {"notes": ["At Np the calculation gives a quadrupole coupling eQVzz of −26.76 mm/s, from Vzz = −13.7 at 56° to its shortest bond (to Cl) and η = 0.67, with Vzz in 10²¹ V/m².", "No quadrupole coupling is given as a value, since the f shell may be partly filled, and this calculation can't be relied on for which of its orbitals are filled.", "No hyperfine field is given, since at Np it usually comes mostly from the 5f electrons' orbital moment, which needs spin–orbit coupling.", "The remaining notes are on the crystal's structure and ground state.", "The crystal's relaxation began in space group P-31c with 18 atoms in the primitive cell, and didn't keep that symmetry.", "The magnetic order is undecided, since the lowest states are too close to rank with confidence.", "The electrons with a U may settle in several states, and this is the lowest that a search found in this cell. An order of f orbitals can distort a crystal far more here than it really does.", "The crystal has moments on Sc, which has no U, and in our tests on such compounds the gap in r²SCAN+U was typically a third of HSE06's."]}, "run_times": {"this_property": ["r²SCAN single point (18 atoms, 16 k-points, spin-polarised): 1.8 min on 4 vCPUs (Intel Xeon).", "r²SCAN single point (18 atoms, 75 k-points, spin-polarised): 54 s on 16 vCPUs (Intel Xeon).", "r²SCAN single point with electric field gradients (18 atoms, 75 k-points, spin-polarised, 800 eV cutoff): 2.5 min on 16 vCPUs (Intel Xeon).", "Together these used 62 vCPU-minutes."]}}